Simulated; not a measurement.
{"formula": "VWNiIr", "space_group": "Pmmm", "property": "optical response and colour of a metal", "method": {"name": "r²SCAN", "program": "dft", "known_error": "In our tests on 21 metals, its reflectance near 633 nm missed the measured one by 4 percentage points in the median, but by 19 to 28 in copper, TiN and AuAl₂, and in an earlier test by 38 in VN."}, "notes": ["The spectrum is that of independent particles, without local fields or spin–orbit coupling. The free electrons' damping isn't calculated, but taken as 0.1 eV. The transitions between bands are smeared by 0.1 eV, and their lifetimes, which would smooth peaks and dips, are left out.", "A reflectance is a flat surface's at normal incidence, and the colour is that of its mirror reflection in daylight. They and ε are means over polarisations. The film is free-standing and has that mean ε, and the sunlight is AM1.5G. The sphere is far smaller than the wavelength, and a value for a range is a mean over photon energy.", "The lowest plasmon is taken as the first energy at which ε₁ rises through zero with an ε₂ under 2, or under 5 if that zero is sharp. The strongest peak of energy loss can lie far higher. Over 8 eV ε₁ often grazes zero, so the plasmon can be many eV wide, and another zero could have counted. Its energy hasn't been tested against measurement."], "values": {"unscreened_plasma_energy_of_free_electrons_eV": 5.64, "least_unscreened_plasma_energy_over_polarisations_eV": 5.45, "polarisation_of_plasmon_and_onset": "none, as they are those of the mean ε", "lowest_plasmon_eV": 15.28, "interband_onset_eV": null, "reflectance_percent": {"450 nm": 62, "550 nm": 64, "633 nm": 63, "650 nm": 63}, "permittivity_at_633_nm": {"ε1": 0.94, "ε2": 39}, "interband_ε2": {"0.5 eV": 59, "0.75 eV": 46, "1 eV": 44, "1.25 eV": 40, "1.5 eV": 40, "2 eV": 38, "3 eV": 24, "5 eV": 12}, "colour_CIELAB": {"L*": 84, "a*": -1, "b*": 2, "C*": 2}, "sunlight_absorbed_by_an_opaque_piece_percent": 35, "daylight_through_a_10_nm_film_percent": 11, "width_of_hyperbolic_range_eV": 0.0, "absorption_of_a_small_sphere_in_water_um2_per_um3": {"400 to 700 nm": 8.4, "700 to 1350 nm": 3.4}, "mean_interband_ε2_from_800_to_2500_nm": 44}, "structure": {"cell": {"a": 3.676, "b": 3.77, "c": 3.839}, "sites": [["V", "1a", 0, 0, 0], ["W", "1f", 0.5, 0.5, 0], ["Ni", "1g", 0, 0.5, 0.5], ["Ir", "1d", 0.5, 0, 0.5]], "relaxed_in": "r²SCAN", "starting_structure": "a calculated one from the Alexandria database"}, "ground_state": {"method": "r²SCAN", "program": "dft", "energy_above_hull_meV_per_atom": 57, "magnetic_order": "none"}, "notes_on_the_results": {"notes": ["The free electrons' plasma energy is 5.64 eV (5.6 along a, 5.8 along b and 5.5 along c). The mean ε₁ first rises through zero at 1.13 eV, but with an ε₂ of 42 that is too damped to count as a plasmon. The lowest zero that is sharp, or has little loss, is the plasmon at 15.28 eV.", "The mean ε₂ of the transitions between bands is already over 1 at 0.3 eV, the lowest energy that is looked at, so no onset is given. A clear window, in which it stays under 1 just above the plasmon, is looked for only where the plasmon lies under 5 eV.", "At 633 nm, by axis, ε is −5.3 + 41i along a, −4.0 + 47i along b and 12 + 29i along c. Depending on the polarisation, it reflects 66% along a, 68% along b and 55% along c, a contrast of 12 points by the unrounded values.", "The absorption of a small sphere of it in water has no strong, clear peak between 0.5 and 5 eV, but rises to 37 μm² per μm³ by 5 eV. The sphere's plasmon needs ε₁ near −3.5 and a small ε₂.", "From 1.75 eV to 3.22 eV, ε₁ is negative for one polarisation and positive for another, and that is the widest of several such stretches. But to count as hyperbolic it has to be larger in size than ε₂ in both, and no such range is 0.05 eV wide. Within that stretch it comes nearest at 2.17 eV, where ε is −5.1 + 35i along a, −9.0 + 41i along b and 7.7 + 34i along c."]}, "run_times": {"this_property": ["r²SCAN single point with independent-particle optics (4 atoms, 1,024 k-points, 70 bands, k·p interpolation between the k-points): 75 s on 4 vCPUs (AMD EPYC)."]}}